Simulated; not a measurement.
{"formula": "HfIrBi", "space_group": "F-43m", "property": "optical response and colour of a metal", "method": {"name": "r²SCAN", "program": "dft", "known_error": "In our tests on 21 metals, its reflectance near 633 nm missed the measured one by 4 percentage points in the median, but by 19 to 28 in copper, TiN and AuAl₂, and in an earlier test by 38 in VN."}, "notes": ["The spectrum is that of independent particles, without local fields or spin–orbit coupling. The free electrons' damping isn't calculated, but taken as 0.1 eV. The transitions between bands are smeared by 0.1 eV, and their lifetimes, which would smooth peaks and dips, are left out.", "A reflectance is a flat surface's at normal incidence, and the colour is that of its mirror reflection in daylight. They and ε are means over polarisations. The film is free-standing and has that mean ε, and the sunlight is AM1.5G. The sphere is far smaller than the wavelength, and a value for a range is a mean over photon energy."], "caution": "Some of these results are doubtful; see the notes after them.", "structure": {"cell": {"a": 6.417}, "sites": [["Hf", "4a", 0, 0, 0], ["Ir", "4c", 0.25, 0.25, 0.25], ["Bi", "4b", 0.5, 0.5, 0.5]], "relaxed_in": "r²SCAN", "starting_structure": "a calculated one from the Alexandria database"}, "values": {"unscreened_plasma_energy_of_free_electrons_eV": null, "lowest_plasmon_eV": null, "interband_onset_eV": null, "reflectance_percent": {"450 nm": 46, "550 nm": 43, "633 nm": 43, "650 nm": 43}, "permittivity_at_633_nm": {"ε1": 21, "ε2": 8.0}, "interband_ε2": {"0.5 eV": 5.2, "0.75 eV": 4.9, "1 eV": 5.0, "1.25 eV": 5.2, "1.5 eV": 5.6, "2 eV": 8.6, "3 eV": 23, "5 eV": 18}, "colour_CIELAB": {"L*": 72, "a*": 2, "b*": -4, "C*": 4}, "sunlight_absorbed_by_an_opaque_piece_percent": 58, "daylight_through_a_10_nm_film_percent": 30, "absorption_of_a_small_sphere_in_water_um2_per_um3": {"400 to 700 nm": 4.5, "700 to 1350 nm": 1.5}, "mean_interband_ε2_from_800_to_2500_nm": 5.1}, "ground_state": {"method": "r²SCAN", "program": "dft", "energy_above_hull_meV_per_atom": 0, "magnetic_order": "none"}, "notes_on_the_results": {"notes": ["In this method it is a semimetal, whose few free carriers depend on how the Fermi level is smeared. Their plasma energy comes out about 0.3 eV, which is too rough to count as a value, and the plasmon gets none either.", "Up to 8 eV, the mean ε₂ of the transitions between bands has local peaks of 29 at 3.4 eV, 18 at 5.0 eV and 18 at 5.6 eV. It is already over 1 at 0.3 eV, the lowest energy that is looked at, so no onset is given.", "Between 0.5 and 5 eV, a small sphere of it in water absorbs with its most prominent peak at 4.04 eV, where its cross-section for each volume is 28 μm² per μm³ and ε is 2.2 + 13i. The sphere's plasmon needs ε₁ near −3.5 and a small ε₂.", "The remaining notes are on the crystal's structure and ground state.", "The ground state's bands, in r²SCAN, touch or overlap only slightly, and that functional can close a real gap."]}, "run_times": {"this_property": ["r²SCAN single point with independent-particle optics (3 atoms, 1,024 k-points, 30 empty bands): 84 s on 4 vCPUs (AMD EPYC)."]}}